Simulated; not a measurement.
{"formula": "PrPt2", "space_group": "Fd-3m", "property": "relaxed structure and ground state", "method": {"name": "vdW-DF3-opt2", "program": "VASP 6.6.1", "in_general": "The crystal is relaxed with density functional theory in VASP, a plane-wave PAW code, using vdW-DF3-opt2, a nonlocal van der Waals functional, with spin. DFT starts from a learned potential's guess (PET-MAD or PET-OMat) where that lies near the starting structure, and from the starting structure too where the guess goes far. A few collinear magnetic orders are tried wherever a moment survives, and the relaxation keeps the starting symmetry unless such an order lowers it. All this is at 0 K, for perfectly ordered crystals, without zero-point energy, spin–orbit coupling or a Hubbard U. VASP gives the energies, forces and stresses, and our own optimiser moves the atoms and the cell, with the stress corrected for the finite cutoff.", "caveats": ["Holding 4f in the core can leave false steps in formation energy against La and Lu, which keep it in the valence. We haven't measured them in vdW-DF3-opt2. A frozen 4f shell overstates the lanthanides' contraction. In our r²SCAN tests against measured cells, insulators' volumes were typically 2% too large with Pr or Nd and 1 to 2% too small with Dy to Tm, against 0.5% too large with Y, La or Lu.", "Our PAW files hold the 4f electrons of Pr in the core, as those of a trivalent ion, so its 4f moments and levels are left out unless a method treats that shell by name."]}, "notes": ["Pr is calculated as trivalent, with its 4f electrons held in the core, so their moment and levels are left out.", "Holding 4f in the core can leave false steps in formation energy against La and Lu, which keep it in the valence. We haven't measured them in vdW-DF3-opt2. A frozen 4f shell overstates the lanthanides' contraction. In our r²SCAN tests against measured cells, insulators' volumes were typically 2% too large with Pr or Nd and 1 to 2% too small with Dy to Tm, against 0.5% too large with Y, La or Lu."], "values": {"volume_Å3_per_atom": 19.59, "density_g_per_cm3": 15.0, "formation_energy_eV_per_atom": -1.052, "band_gap_eV": 0.0, "magnetic_order_without_4f_moments": "none"}, "structure": {"origin_choice": 2, "cell": {"a": 7.776}, "sites": [["Pr", "8a", 0.125, 0.125, 0.125], ["Pt", "16d", 0.5, 0.5, 0.5]], "relaxed_in": "vdW-DF3-opt2", "starting_structure": "a measured one from the Crystallography Open Database", "before_relaxation": {"space_group": "Fd-3m", "origin_choice": 2, "cell": {"a": 7.709}, "sites": [["Pr", "8a", 0.125, 0.125, 0.125], ["Pt", "16d", 0.5, 0.5, 0.5]]}}, "measured": ["Measured at an unlisted temperature: a = 7.709 Å (Cryst. Electr. Field Eff. f-Electron Magn., Proc. 4th Int. Conf. 1981, 13, 1982; COD 1538203). The relaxed volume is 2.6% larger."], "notes_on_the_results": {"notes": ["Relaxed PrPt₂: space group Fd-3m, 6 atoms in the primitive cell, 19.59 Å³ per atom, 15.00 g/cm³", "Neighbours: Pr has 12 Pt at 3.22 Å and 4 Pr at 3.37 Å. Pt has 6 Pt at 2.75 Å and 6 Pr at 3.22 Å [icosahedron].", "Formation energy: −1.052 eV per atom, from double hcp Pr (space group P6_3/mmc) and fcc Pt (space group Fm-3m).", "Magnetism: no moments. No lower state came from starting with parallel spins. Pr's 4f moment is left out, since its 4f electrons are held in the core.", "Band gap (vdW-DF3-opt2): none, so it is a metal. Its electrons could fill whole bands, but these overlap the next by at least 0.74 eV. The density of states at the Fermi level, averaged over about 0.1 eV, is 0.27 per eV per atom."]}, "run_times": {"this_calculation": ["The learned potential PET-OMat, first guess at the structure, which DFT may not use (6 atoms): 7 s on 4 vCPUs (Intel Xeon).", "VASP, vdW-DF3-opt2 single point, 4 runs (6 atoms): from 23 s (6×6×6 k-mesh, light settings) to 51 s (6×6×6 k-mesh, spin-polarised, light settings) on 16 vCPUs, summing to 2.4 min.", "The learned potential PET-OMat, finite-difference Hessian to precondition DFT's relaxation (6 atoms): 10 s on 4 vCPUs (AMD EPYC).", "VASP, vdW-DF3-opt2 relaxation (6 atoms, 6×6×6 k-mesh, 2 steps): 56 s on 16 vCPUs (AMD EPYC).", "VASP, vdW-DF3-opt2 single point with band energies (6 atoms, 7×7×7 k-mesh, bands at 224 k-points): 1.9 min on 16 vCPUs (AMD EPYC).", "Together these used 84 vCPU-minutes."]}}